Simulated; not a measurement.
{"formula": "AlSnIrO6", "space_group": "P-31c", "property": "magnetic ordering temperature, exchange couplings and magnons", "method": {"name": "r²SCAN linear response, with a classical Monte Carlo", "program": "The DFT code and UppASD 6.0.2"}, "notes": ["The spins are turned slightly, with all the electrons free to relax, and the energy is mapped on E = −Σ J e·e over pairs of unit vectors, so a positive J favours parallel spins.", "The magnons are from linear spin-wave theory without anisotropy.", "The Curie–Weiss temperature is much rougher than an ordering temperature, and can have the wrong sign where couplings compete.", "A coupling's neighbours are the number of such pairs that an atom of its first site has, on average.", "With the same couplings, quantum spins S would have mean-field and Curie–Weiss temperatures (S + 1)/S times as large as these classical ones.", "The values leave out spin–orbit coupling.", "The remaining notes are on the crystal's structure and ground state.", "With spin–orbit coupling a gap in r²SCAN is usually too narrow, so it needn't be nearer the real one than the gap without.", "The magnetic orders were compared without spin–orbit coupling, which is strong on Ir, and can change which is lowest.", "r²SCAN can choose the wrong magnetic order, or give one to a crystal that really has none."], "caution": "The crystal's structure or ground state is in some doubt; see the notes after the results.", "values": {"neel_temperature_K": 310, "mean_field_temperature_K": 409, "curie_weiss_temperature_K": 214, "model_keeps_the_order": true, "magnon_bandwidth_meV": 161, "fastest_magnon_speed_km_per_s": 26, "slowest_magnon_speed_km_per_s": 19, "mean_spins_with_what_they_induce_μB": {"Ir": 1.85}, "chief_couplings": [{"pair": "Ir–Ir", "distance_Å": 4.97, "neighbours": 6, "spins": "parallel", "J_meV": 13.8}, {"pair": "Ir–Ir", "distance_Å": 5.26, "neighbours": 6, "spins": "opposed", "J_meV": -4.1}, {"pair": "Ir–Ir", "distance_Å": 8.61, "neighbours": 6, "spins": "parallel", "J_meV": -0.37}]}, "structure": {"cell": {"a": 4.972, "c": 8.804}, "sites": [["Al", "2c", "1/3", "2/3", 0.25], ["Sn", "2b", 0, 0, 0], ["Ir", "2d", "2/3", "1/3", 0.25], ["O", "12i", 0.0107, 0.3532, 0.1328]], "relaxed_in": "r²SCAN", "starting_structure": "a calculated one from the Alexandria database"}, "ground_state": {"method": "r²SCAN", "program": "dft", "energy_above_hull_meV_per_atom": 84, "magnetic_order": "antiferromagnetic"}, "notes_on_the_results": {"notes": ["In this calculation it is an insulator, with a gap of 0.25 eV. That is judged on a k-mesh, between whose points so narrow a gap may close. The moment on O (0.13 μB) counts as induced, and not as a spin. Induced moments are by Hirshfeld's partitioning.", "All of one atom's couplings add up to: Ir +106 meV. In such a sum each counts as positive where it favours this order. The model fades them out between 7 and 14 Å, and each sum is of the faded ones, though the chief couplings are given whole. In the model, parallel spins lie 25 meV per spin above this order, with the structure held.", "In the model this order is stable against every small turn, so no spiral, canting or other order lies lower.", "The response is on a k-mesh of 196 points, with a smearing of 0.05 eV.", "Moments on 4d and 5d elements, here Ir, often shrink when they're turned far, which this model leaves out.", "The remaining notes are on the crystal's structure and ground state.", "Without a U, the gap in r²SCAN of a compound with moments on an open d shell can be several times too narrow.", "By the formula's charges, its Ir has four 5d electrons, and in an octahedron spin–orbit coupling usually leaves such an ion with no moment (J = 0). So the real crystal may well have no moments on Ir, and no order of them. In our tests K₂OsBr₆ and Ba₂YIrO₆ kept their moments even with the coupling, though both are really non-magnetic (Warzanowski et al., doi:10.1103/PhysRevB.108.125120, 2023; and Hammerath et al., arXiv:1707.06027, 2017)."]}, "run_times": {"this_property": ["r²SCAN single point (18 atoms, 75 k-points, spin-polarised, light settings): 15 s on 4 vCPUs (AMD EPYC).", "r²SCAN single point with exchange couplings (18 atoms, 196 k-points, spin-polarised): 1.8 min on 16 vCPUs (Intel Xeon).", "UppASD, classical Heisenberg Monte Carlo temperature scan with the model's ground state and spin waves (2 spins and 128 couplings per cell, supercells of some thousands of spins): 1.9 min on 2 vCPUs (AMD EPYC).", "Together these used 34 vCPU-minutes."]}}